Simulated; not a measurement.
{"formula": "Fe2NbAl", "space_group": "P4/mmm", "property": "optical response and colour of a metal", "method": {"name": "r²SCAN", "program": "dft", "known_error": "In our tests on 21 metals, its reflectance near 633 nm missed the measured one by 4 percentage points in the median, but by 19 to 28 in copper, TiN and AuAl₂, and in an earlier test by 38 in VN."}, "notes": ["The spectrum is that of independent particles, without local fields or spin–orbit coupling. The free electrons' damping isn't calculated, but taken as 0.1 eV. The transitions between bands are smeared by 0.1 eV, and their lifetimes, which would smooth peaks and dips, are left out.", "A reflectance is a flat surface's at normal incidence, and the colour is that of its mirror reflection in daylight. They and ε are means over polarisations. The film is free-standing and has that mean ε, and the sunlight is AM1.5G. The sphere is far smaller than the wavelength, and a value for a range is a mean over photon energy.", "These are the figures of the magnetic order that is given, and can change much with that order. The plasma energy and colour can be far off if the moments are false.", "The lowest plasmon is taken as the first energy at which ε₁ rises through zero with an ε₂ under 2, or under 5 if that zero is sharp. The strongest peak of energy loss can lie far higher. Over 8 eV ε₁ often grazes zero, so the plasmon can be many eV wide, and another zero could have counted. Its energy hasn't been tested against measurement.", "The remaining notes are on the crystal's structure and ground state.", "r²SCAN puts the magnetic metals Cr, Fe and Co too low in energy beside many of their compounds, so one that has been made can seem unstable, most of all where that element is among its competing phases.", "r²SCAN can give a metal moments that are too large, or that the real one lacks, and can choose the wrong order."], "caution": "The crystal's structure or ground state is in some doubt; see the notes after the results.", "structure": {"cell": {"a": 4.227, "c": 3.038}, "sites": [["Fe", "2e", 0, 0.5, 0.5], ["Nb", "1a", 0, 0, 0], ["Al", "1c", 0.5, 0.5, 0]], "relaxed_in": "r²SCAN", "starting_structure": "a calculated one from the Open Quantum Materials Database"}, "values": {"unscreened_plasma_energy_of_free_electrons_eV": 2.86, "least_unscreened_plasma_energy_over_polarisations_eV": 2.72, "polarisation_of_plasmon_and_onset": "along c", "lowest_plasmon_eV": 19.56, "interband_onset_eV": null, "reflectance_percent": {"450 nm": 56, "550 nm": 57, "633 nm": 59, "650 nm": 59}, "permittivity_at_633_nm": {"ε1": 3.1, "ε2": 28}, "interband_ε2": {"0.5 eV": 48, "0.75 eV": 49, "1 eV": 35, "1.25 eV": 28, "1.5 eV": 32, "2 eV": 27, "3 eV": 20, "5 eV": 10}, "colour_CIELAB": {"L*": 80, "a*": 1, "b*": 1, "C*": 1}, "sunlight_absorbed_by_an_opaque_piece_percent": 42, "daylight_through_a_10_nm_film_percent": 16, "width_of_hyperbolic_range_eV": 0.0, "absorption_of_a_small_sphere_in_water_um2_per_um3": {"400 to 700 nm": 11, "700 to 1350 nm": 3.3}, "mean_interband_ε2_from_800_to_2500_nm": 38}, "ground_state": {"method": "r²SCAN", "program": "dft", "energy_above_hull_meV_per_atom": 71, "magnetic_order": "antiferromagnetic"}, "notes_on_the_results": {"notes": ["The free electrons' plasma energy is 2.86 eV (2.7 across c and 3.1 along c). The plasmon is given for light polarised along c, where the crystal conducts best. That polarisation's ε₁ first rises through zero at 0.54 eV, but with an ε₂ of 40 that is too damped to count as a plasmon. The lowest zero that is sharp, or has little loss, is the plasmon at 19.56 eV.", "Up to 8 eV, the mean ε₂ of the transitions between bands has a local peak of 37 at 1.7 eV. For light polarised along c, the ε₂ of the transitions between bands is already over 1 at 0.3 eV, the lowest energy that is looked at, so no onset is given. A clear window, in which it stays under 1 just above the plasmon, is looked for only where the plasmon lies under 5 eV.", "At 633 nm, by axis, ε is −2.7 + 27i across c and 15 + 30i along c. Depending on the polarisation, it reflects 60% across c and 56% along c, a contrast of 4 points.", "The absorption of a small sphere of it in water has no strong, clear peak between 0.5 and 5 eV, but rises to 52 μm² per μm³ by 5 eV. The sphere's plasmon needs ε₁ near −3.5 and a small ε₂.", "From 1.78 eV to 2.15 eV, ε₁ is negative for one polarisation and positive for another, and that is the widest of several such stretches. But to count as hyperbolic it has to be larger in size than ε₂ in both, and no such range is 0.05 eV wide. Within that stretch it comes nearest at 2.00 eV, where ε is −2.6 + 26i across c and 15 + 31i along c.", "The remaining notes are on the crystal's structure and ground state.", "Another structure of this formula, one from the Materials Project in space group Fm-3m, lies 54 meV per atom below the crystal."]}, "run_times": {"this_property": ["r²SCAN single point with independent-particle optics (8 atoms, 810 k-points, 405-point k-mesh for the optics, 114 bands, k·p interpolation between the k-points, spin-polarised): 3.0 min on 4 vCPUs (Intel Xeon)."]}}